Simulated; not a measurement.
{"formula": "Cd4SeS3", "space_group": "R3m", "property": "second-order optical susceptibility", "method": {"name": "r²SCAN perturbation theory to third order, for the electrons at low frequency with the ions held, on the structure from r²SCAN+rVV10", "program": "The DFT code, with our own scripts for the figures over directions", "known_error": "In our tests on CdTe, ZnGeP₂, GaAs and ZnO, whose gaps in r²SCAN are under 1.5 eV, the largest entries were 1.2, 1.2, 1.35 and 3.2 times those measured with infrared light (ZnO's by Zu et al., arXiv:2304.14532), and a smaller entry was far rougher."}, "notes": ["The response has local fields but no excitons, and keeps r²SCAN's own gap, which is about 1.2 eV on its k-mesh, though a mesh can miss the band edges.", "d is half of χ⁽²⁾, in Voigt's notation with x along a and z along c. Symmetry, and Kleinman's at low frequency, gives the entries that aren't listed, and all change sign in the inverted crystal.", "A powder's d is Kurtz and Perry's root mean square over orientations, which ignores phase matching. The largest d is a size, without its sign.", "The remaining notes are on the crystal's structure and ground state.", "The gap in r²SCAN+rVV10 is typically 20 to 30% too narrow, by our tests."], "caution": "The crystal's structure or ground state is in some doubt; see the notes after the results.", "values": {"powder_d_pm_per_V": 15.1, "largest_d_with_pump_and_harmonic_polarised_alike_pm_per_V": 22.5, "light_polarised_for_that_d": "along c", "d_pm_per_V": {"d33": 22.5, "d22": 14.9, "d31": -9.1}, "refractive_indices_for_light_polarised": {"across c": 2.403, "along c": 2.394}, "miller_ratio_pm_per_V": 0.14}, "measured": ["Measured on CdSe0.25S0.75 (alloy, P63mc): refractive index 2.32 (film, transmission)."], "structure": {"cell": {"a": 4.179, "c": 40.993}, "sites": [["Cd", "3a", 0, 0, 0], ["Cd", "3a", 0, 0, 0.2447], ["Cd", "3a", 0, 0, 0.4964], ["Cd", "3a", 0, 0, 0.7481], ["Se", "3a", 0, 0, 0.3091], ["S", "3a", 0, 0, 0.0617], ["S", "3a", 0, 0, 0.5582], ["S", "3a", 0, 0, 0.8099]], "relaxed_in": "r²SCAN+rVV10", "starting_structure": "a calculated one from the Alexandria database"}, "ground_state": {"method": "r²SCAN+rVV10", "program": "dft", "energy_above_hull_meV_per_atom": 7, "magnetic_order": "none"}, "notes_on_the_results": {"notes": ["Miller's ratio is the powder's d over the cube of the mean linear susceptibility. The run bounds its own numerical error at 0.01 pm/V in an entry of d.", "The remaining notes are on the crystal's structure and ground state.", "Another structure of this formula, one from Alexandria in space group Pmn2_1, lies 5 meV per atom below the crystal."]}, "run_times": {"this_property": ["r²SCAN DFPT Raman tensors and χ⁽²⁾ with their ground state (8 atoms, 64 k-points, 432-point k-mesh for the density and further k-points of its own for the field's response): 6.0 min on 16 vCPUs (AMD EPYC)."]}}